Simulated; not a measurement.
{"material": "amorphous La₀.₆Ca₀.₄O₁.₃ on GaN", "family": "amorphous insulators on GaN and silicon carbide", "design": {"channel": "GaN", "host": "La", "guest": "Ca", "share": 0.4, "nitrogen": 0}, "what": "one periodic stack of amorphous La₀.₆Ca₀.₄O₁.₃ and GaN(0001), with two interfaces", "formula": "Ca17Ga120La26H18N120O65", "method": "Quenched from the melt with the learned potential PET-MAD, and partly relaxed in r²SCAN with the channel's inner planes held. The barriers use this stack's line-up, HSE06 edges for the channel, and dielectric-dependent PBE0 edges for the vibrating glass. The channel is two mirrored halves, whose backs are capped with hydrogen and face each other across a gap.", "check_against_measurements": {"summary": "Barriers for holes were compared with 18 photoemission values from three groups, mostly of simple oxides on GaN. A change of insulator within one group's values was 0.63 eV off, against 1.03 eV for predicting no change, but among the metal oxides alone it was hardly better than predicting no change. Barriers for electrons failed the same check (1.6 eV off, no better than no change), and oxynitrides, the interface's own dipole and the other properties are unchecked.", "properties": {"barrier for holes": {"bar": "missed, with an error in a change of 0.63 eV, where 0.5 was allowed and predicting no change gives 1.03", "least_change_taken_as_resolved": "0.65 eV"}}, "failed": {"barrier for electrons": "an error in a change of 1.63 eV, against a bar of 0.50 and 1.60 for predicting no change"}}, "known_limit": "Against 12 measured cases on GaN and SiC, ten of this method's conduction edges were within about 0.8 eV, as often high as low. MgO's was about 3 eV too low, and that of an oxide of Al and Ti 1.5 eV too high. So a change in the barrier for electrons between insulators was no better than predicting none.", "caveats": ["By our own rule, a cell is partly crystallised if its cations' strongest Bragg peak is over half a perfect crystal's. Glassy ones have 0.15 to 0.4 of it, and some lie between.", "The hybrid's gaps of these glasses can miss those of real films by about 2 eV either way. Silica's is 9.9 eV against a measured 8.9 (Afanas'ev and Stesmans, 2000), and MgO's barriers on GaN are 2.3 eV for holes and 0.1 for electrons, against a measured 1.2 and 2.8 (Supardan and colleagues, 2019)."], "against_photoemission": "This very pair wasn't compared. In the check's La₂O₃ on GaN, the barrier for holes is 0.97 eV below one group's measured value. This design may miss by another amount.", "quench_ps": 13.8, "partly_crystallised": false, "strongest_bragg_peak_of_the_cations": 0.331, "barriers_ev": {"electrons": 2.394, "holes": -0.565}, "r2scan_gap_at_one_k_point_ev": 1.113, "largest_force_left_ev_angstrom": 0.563, "structure_from_learned_potential": {"lattice_angstrom": [[9.567, 5.524, 0.0], [-9.567, 5.524, 0.0], [0.0, 0.0, 49.523]], "sites_fractional": [["Ga", 0.9987, 0.501, 0.568], ["Ga", 0.1705, 0.8353, 0.5708], ["Ga", 0.9995, 0.0016, 0.559], ["Ga", 0.1683, 0.3334, 0.5674], ["Ga", 0.335, 0.6645, 0.5593], ["Ga", 0.3357, 0.1642, 0.5699], ["Ga", 0.5117, 0.4998, 0.5673], ["Ga", 0.6699, 0.8324, 0.5671], ["Ga", 0.5003, 0.9951, 0.5704], ["Ga", 0.6641, 0.3315, 0.5595], ["Ga", 0.8314, 0.6655, 0.5589], ["Ga", 0.8392, 0.1725, 0.5677], ["N", 0.1676, 0.6684, 0.5544], ["N", 0.3357, 0.9983, 0.5553], ["N", 0.1703, 0.1661, 0.5539], ["N", 0.3409, 0.4989, 0.554], ["N", 0.5034, 0.8334, 0.5539], ["N", 0.4962, 0.3283, 0.5525], ["N", 0.6677, 0.6682, 0.5516], ["N", 0.8329, 0.0026, 0.5529], ["N", 0.6665, 0.164, 0.5547], ["N", 0.8322, 0.4991, 0.5522], ["N", 0.0023, 0.8329, 0.5543], ["N", 0.0042, 0.338, 0.5535], ["Ga", 0.1652, 0.6672, 0.514], ["Ga", 0.3344, 0.0003, 0.5157], ["Ga", 0.17, 0.169, 0.5137], ["Ga", 0.3341, 0.4981, 0.5136], ["Ga", 0.5019, 0.8356, 0.5137], ["Ga", 0.4975, 0.3321, 0.5133], ["Ga", 0.6646, 0.6668, 0.5127], ["Ga", 0.8316, 0.0006, 0.5133], ["Ga", 0.6662, 0.1638, 0.514], ["Ga", 0.8344, 0.4991, 0.5121], ["Ga", 0.0026, 0.8338, 0.5128], ["Ga", 0.0006, 0.3337, 0.5145], ["N", 0.0, 0.5, 0.5012], ["N", 0.1667, 0.8333, 0.5012], ["N", 0.0, 0.0, 0.5012], ["N", 0.1667, 0.3333, 0.5012], ["N", 0.3333, 0.6667, 0.5012], ["N", 0.3333, 0.1667, 0.5012], ["N", 0.5, 0.5, 0.5012], ["N", 0.6667, 0.8333, 0.5012], ["N", 0.5, 0.0, 0.5012], ["N", 0.6667, 0.3333, 0.5012], ["N", 0.8333, 0.6667, 0.5012], ["N", 0.8333, 0.1667, 0.5012], ["Ga", 0.0, 0.5, 0.4617], ["Ga", 0.1667, 0.8333, 0.4617], ["Ga", 0.0, 0.0, 0.4617], ["Ga", 0.1667, 0.3333, 0.4617], ["Ga", 0.3333, 0.6667, 0.4617], ["Ga", 0.3333, 0.1667, 0.4617], ["Ga", 0.5, 0.5, 0.4617], ["Ga", 0.6667, 0.8333, 0.4617], ["Ga", 0.5, 0.0, 0.4617], ["Ga", 0.6667, 0.3333, 0.4617], ["Ga", 0.8333, 0.6667, 0.4617], ["Ga", 0.8333, 0.1667, 0.4617], ["N", 0.1667, 0.6667, 0.4487], ["N", 0.3333, 1.0, 0.4487], ["N", 0.1667, 0.1667, 0.4487], ["N", 0.3333, 0.5, 0.4487], ["N", 0.5, 0.8333, 0.4487], ["N", 0.5, 0.3333, 0.4487], ["N", 0.6667, 0.6667, 0.4487], ["N", 0.8333, 1.0, 0.4487], ["N", 0.6667, 0.1667, 0.4487], ["N", 0.8333, 0.5, 0.4487], ["N", 0.0, 0.8333, 0.4487], ["N", 1.0, 0.3333, 0.4487], ["Ga", 0.1667, 0.6667, 0.4092], ["Ga", 0.3333, 1.0, 0.4092], ["Ga", 0.1667, 0.1667, 0.4092], ["Ga", 0.3333, 0.5, 0.4092], ["Ga", 0.5, 0.8333, 0.4092], ["Ga", 0.5, 0.3333, 0.4092], ["Ga", 0.6667, 0.6667, 0.4092], ["Ga", 0.8333, 1.0, 0.4092], ["Ga", 0.6667, 0.1667, 0.4092], ["Ga", 0.8333, 0.5, 0.4092], ["Ga", 0.0, 0.8333, 0.4092], ["Ga", 1.0, 0.3333, 0.4092], ["N", 0.0, 0.5, 0.3963], ["N", 0.1667, 0.8333, 0.3963], ["N", 0.0, 0.0, 0.3963], ["N", 0.1667, 0.3333, 0.3963], ["N", 0.3333, 0.6667, 0.3963], ["N", 0.3333, 0.1667, 0.3963], ["N", 0.5, 0.5, 0.3963], ["N", 0.6667, 0.8333, 0.3963], ["N", 0.5, 0.0, 0.3963], ["N", 0.6667, 0.3333, 0.3963], ["N", 0.8333, 0.6667, 0.3963], ["N", 0.8333, 0.1667, 0.3963], ["Ga", 0.0, 0.5, 0.3568], ["Ga", 0.1667, 0.8333, 0.3568], ["Ga", 0.0, 0.0, 0.3568], ["Ga", 0.1667, 0.3333, 0.3568], ["Ga", 0.3333, 0.6667, 0.3568], ["Ga", 0.3333, 0.1667, 0.3568], ["Ga", 0.5, 0.5, 0.3568], ["Ga", 0.6667, 0.8333, 0.3568], ["Ga", 0.5, 0.0, 0.3568], ["Ga", 0.6667, 0.3333, 0.3568], ["Ga", 0.8333, 0.6667, 0.3568], ["Ga", 0.8333, 0.1667, 0.3568], ["N", 0.1667, 0.6667, 0.3439], ["N", 0.3333, 1.0, 0.3439], ["N", 0.1667, 0.1667, 0.3439], ["N", 0.3333, 0.5, 0.3439], ["N", 0.5, 0.8333, 0.3439], ["N", 0.5, 0.3333, 0.3439], ["N", 0.6667, 0.6667, 0.3439], ["N", 0.8333, 1.0, 0.3439], ["N", 0.6667, 0.1667, 0.3439], ["N", 0.8333, 0.5, 0.3439], ["N", 0.0, 0.8333, 0.3439], ["N", 1.0, 0.3333, 0.3439], ["H", 0.3333, 1.0, 0.3233], ["H", 0.1667, 0.1667, 0.3233], ["H", 0.3333, 0.5, 0.3233], ["H", 0.5, 0.8333, 0.3233], ["H", 0.6667, 0.6667, 0.3233], ["H", 0.6667, 0.1667, 0.3233], ["H", 0.8333, 0.5, 0.3233], ["H", 0.0, 0.8333, 0.3233], ["H", 1.0, 0.3333, 0.3233], ["Ga", 0.999, 0.4953, 0.9989], ["Ga", 0.1621, 0.8292, 0.0081], ["Ga", 0.0068, 0.0012, 0.996], ["Ga", 0.1666, 0.333, 0.9968], ["Ga", 0.335, 0.6716, 0.9986], ["Ga", 0.3413, 0.1681, 0.9977], ["Ga", 0.5053, 0.5029, 0.001], ["Ga", 0.6696, 0.8323, 0.999], ["Ga", 0.4984, 0.9993, 0.0094], ["Ga", 0.6666, 0.3348, 0.0087], ["Ga", 0.834, 0.6642, 0.9976], ["Ga", 0.8271, 0.1577, 0.0002], ["N", 0.1653, 0.663, 0.0132], ["N", 0.3301, 0.9977, 0.0141], ["N", 0.1736, 0.1683, 0.0107], ["N", 0.334, 0.5033, 0.0116], ["N", 0.5026, 0.8341, 0.0136], ["N", 0.4988, 0.332, 0.0144], ["N", 0.6722, 0.6689, 0.0132], ["N", 0.8382, 0.9975, 0.0121], ["N", 0.6651, 0.1666, 0.0151], ["N", 0.8357, 0.5001, 0.0132], ["N", 0.9976, 0.8325, 0.013], ["N", 0.9965, 0.3275, 0.012], ["Ga", 0.1669, 0.664, 0.0532], ["Ga", 0.3321, 0.0017, 0.0545], ["Ga", 0.1667, 0.167, 0.0509], ["Ga", 0.3325, 0.4993, 0.0515], ["Ga", 0.5006, 0.83, 0.0535], ["Ga", 0.4974, 0.3333, 0.0538], ["Ga", 0.6678, 0.6671, 0.0522], ["Ga", 0.8346, 0.9991, 0.0517], ["Ga", 0.6692, 0.1674, 0.055], ["Ga", 0.8365, 0.5034, 0.0532], ["Ga", 0.9967, 0.8339, 0.0528], ["Ga", 0.0005, 0.3324, 0.0517], ["N", 0.0, 0.5, 0.0654], ["N", 0.1667, 0.8333, 0.0654], ["N", 0.0, 0.0, 0.0654], ["N", 0.1667, 0.3333, 0.0654], ["N", 0.3333, 0.6667, 0.0654], ["N", 0.3333, 0.1667, 0.0654], ["N", 0.5, 0.5, 0.0654], ["N", 0.6667, 0.8333, 0.0654], ["N", 0.5, 0.0, 0.0654], ["N", 0.6667, 0.3333, 0.0654], ["N", 0.8333, 0.6667, 0.0654], ["N", 0.8333, 0.1667, 0.0654], ["Ga", 0.0, 0.5, 0.1049], ["Ga", 0.1667, 0.8333, 0.1049], ["Ga", 0.0, 0.0, 0.1049], ["Ga", 0.1667, 0.3333, 0.1049], ["Ga", 0.3333, 0.6667, 0.1049], ["Ga", 0.3333, 0.1667, 0.1049], ["Ga", 0.5, 0.5, 0.1049], ["Ga", 0.6667, 0.8333, 0.1049], ["Ga", 0.5, 0.0, 0.1049], ["Ga", 0.6667, 0.3333, 0.1049], ["Ga", 0.8333, 0.6667, 0.1049], ["Ga", 0.8333, 0.1667, 0.1049], ["N", 0.1667, 0.6667, 0.1178], ["N", 0.3333, 1.0, 0.1178], ["N", 0.1667, 0.1667, 0.1178], ["N", 0.3333, 0.5, 0.1178], ["N", 0.5, 0.8333, 0.1178], ["N", 0.5, 0.3333, 0.1178], ["N", 0.6667, 0.6667, 0.1178], ["N", 0.8333, 1.0, 0.1178], ["N", 0.6667, 0.1667, 0.1178], ["N", 0.8333, 0.5, 0.1178], ["N", 0.0, 0.8333, 0.1178], ["N", 1.0, 0.3333, 0.1178], ["Ga", 0.1667, 0.6667, 0.1573], ["Ga", 0.3333, 1.0, 0.1573], ["Ga", 0.1667, 0.1667, 0.1573], ["Ga", 0.3333, 0.5, 0.1573], ["Ga", 0.5, 0.8333, 0.1573], ["Ga", 0.5, 0.3333, 0.1573], ["Ga", 0.6667, 0.6667, 0.1573], ["Ga", 0.8333, 1.0, 0.1573], ["Ga", 0.6667, 0.1667, 0.1573], ["Ga", 0.8333, 0.5, 0.1573], ["Ga", 0.0, 0.8333, 0.1573], ["Ga", 1.0, 0.3333, 0.1573], ["N", 0.0, 0.5, 0.1703], ["N", 0.1667, 0.8333, 0.1703], ["N", 0.0, 0.0, 0.1703], ["N", 0.1667, 0.3333, 0.1703], ["N", 0.3333, 0.6667, 0.1703], ["N", 0.3333, 0.1667, 0.1703], ["N", 0.5, 0.5, 0.1703], ["N", 0.6667, 0.8333, 0.1703], ["N", 0.5, 0.0, 0.1703], ["N", 0.6667, 0.3333, 0.1703], ["N", 0.8333, 0.6667, 0.1703], ["N", 0.8333, 0.1667, 0.1703], ["Ga", 0.0, 0.5, 0.2098], ["Ga", 0.1667, 0.8333, 0.2098], ["Ga", 0.0, 0.0, 0.2098], ["Ga", 0.1667, 0.3333, 0.2098], ["Ga", 0.3333, 0.6667, 0.2098], ["Ga", 0.3333, 0.1667, 0.2098], ["Ga", 0.5, 0.5, 0.2098], ["Ga", 0.6667, 0.8333, 0.2098], ["Ga", 0.5, 0.0, 0.2098], ["Ga", 0.6667, 0.3333, 0.2098], ["Ga", 0.8333, 0.6667, 0.2098], ["Ga", 0.8333, 0.1667, 0.2098], ["N", 0.1667, 0.6667, 0.2227], ["N", 0.3333, 1.0, 0.2227], ["N", 0.1667, 0.1667, 0.2227], ["N", 0.3333, 0.5, 0.2227], ["N", 0.5, 0.8333, 0.2227], ["N", 0.5, 0.3333, 0.2227], ["N", 0.6667, 0.6667, 0.2227], ["N", 0.8333, 1.0, 0.2227], ["N", 0.6667, 0.1667, 0.2227], ["N", 0.8333, 0.5, 0.2227], ["N", 0.0, 0.8333, 0.2227], ["N", 1.0, 0.3333, 0.2227], ["H", 0.3333, 1.0, 0.2433], ["H", 0.1667, 0.1667, 0.2433], ["H", 0.3333, 0.5, 0.2433], ["H", 0.5, 0.8333, 0.2433], ["H", 0.6667, 0.6667, 0.2433], ["H", 0.6667, 0.1667, 0.2433], ["H", 0.8333, 0.5, 0.2433], ["H", 0.0, 0.8333, 0.2433], ["H", 1.0, 0.3333, 0.2433], ["O", 0.097, 0.0737, 0.7679], ["Ca", 0.716, 0.671, 0.6282], ["O", 0.5419, 0.6859, 0.7212], ["La", 0.2266, 0.0676, 0.9277], ["O", 0.696, 0.8228, 0.6023], ["O", 0.9987, 0.5967, 0.895], ["O", 0.4238, 0.3565, 0.7958], ["Ca", 0.6671, 0.7957, 0.7597], ["O", 0.8512, 0.1795, 0.6037], ["La", 0.547, 0.9521, 0.9414], ["O", 0.3491, 0.1798, 0.6062], ["O", 0.3719, 0.9955, 0.7993], ["O", 0.1001, 0.9637, 0.8298], ["O", 0.7873, 0.6451, 0.8568], ["Ca", 0.3131, 0.8022, 0.6321], ["O", 0.2415, 0.0682, 0.8808], ["O", 0.529, 0.9919, 0.8515], ["O", 0.8692, 0.3544, 0.8535], ["La", 0.9482, 0.0234, 0.8061], ["La", 0.7456, 0.1864, 0.6954], ["O", 0.6008, 0.61, 0.9068], ["O", 0.5438, 0.3368, 0.8556], ["O", 0.5263, 0.4915, 0.9654], ["Ca", 0.5121, 0.1531, 0.631], ["O", 0.9777, 0.9066, 0.9021], ["O", 0.2108, 0.3502, 0.8571], ["Ca", 0.8763, 0.5964, 0.7575], ["O", 0.1629, 0.842, 0.6068], ["La", 0.0601, 0.1208, 0.8733], ["La", 0.9241, 0.2925, 0.9377], ["O", 0.7623, 0.1269, 0.9654], ["O", 0.1645, 0.3525, 0.7091], ["La", 0.8008, 0.7916, 0.9348], ["O", 0.0229, 0.9864, 0.9599], ["O", 0.9124, 0.6022, 0.8037], ["O", 0.2371, 0.8045, 0.8498], ["La", 0.5975, 0.0695, 0.7758], ["La", 0.7393, 0.7938, 0.6915], ["Ca", 0.386, 0.1649, 0.6905], ["O", 0.8419, 0.7323, 0.7266], ["O", 0.5116, 0.976, 0.6068], ["La", 0.1425, 0.6832, 0.9329], ["O", 0.2763, 0.2459, 0.66], ["Ca", 0.0648, 0.162, 0.6832], ["O", 0.3241, 0.9044, 0.9209], ["O", 0.2803, 0.6865, 0.7088], ["O", 0.7118, 0.2871, 0.9181], ["O", 0.6106, 0.2326, 0.6712], ["Ca", 0.0905, 0.4581, 0.8745], ["La", 0.276, 0.4382, 0.8112], ["O", 0.5932, 0.0805, 0.7307], ["La", 0.7452, 0.9979, 0.6346], ["Ca", 0.3967, 0.8055, 0.8805], ["O", 0.4, 0.2408, 0.7348], ["Ca", 0.1343, 0.7949, 0.8038], ["O", 0.9774, 0.4309, 0.7567], ["La", 0.3723, 0.5219, 0.9391], ["O", 0.1618, 0.3453, 0.9602], ["O", 0.876, 0.8912, 0.6498], ["La", 0.9322, 0.4021, 0.8052], ["O", 0.2707, 0.4487, 0.7633], ["O", 0.9695, 0.2406, 0.8963], ["Ca", 0.4109, 0.7965, 0.8186], ["O", 0.3659, 0.3159, 0.917], ["La", 0.4695, 0.458, 0.7482], ["O", 0.002, 0.4989, 0.9625], ["La", 0.3828, 0.0772, 0.8446], ["O", 0.1985, 0.6031, 0.8046], ["O", 0.5705, 0.4982, 0.6011], ["O", 0.6458, 0.825, 0.9625], ["La", 0.0345, 0.797, 0.8661], ["O", 0.9071, 0.2062, 0.6607], ["Ca", 0.3216, 0.1442, 0.7758], ["O", 0.4015, 0.1544, 0.964], ["O", 0.8471, 0.9986, 0.8515], ["O", 0.9679, 0.5096, 0.603], ["O", 0.6931, 0.3025, 0.7952], ["O", 0.1443, 0.0027, 0.689], ["La", 0.0591, 0.924, 0.73], ["O", 0.2528, 0.5744, 0.645], ["La", 0.7646, 0.4394, 0.8808], ["La", 0.2199, 0.6354, 0.7537], ["O", 0.9213, 0.0461, 0.7183], ["O", 0.6414, 0.9467, 0.6795], ["O", 0.34, 0.7093, 0.9625], ["O", 0.2587, 0.593, 0.9065], ["O", 0.6214, 0.9157, 0.9033], ["La", 0.666, 0.4847, 0.8138], ["O", 0.6703, 0.6036, 0.7749], ["O", 0.0478, 0.2628, 0.8025], ["O", 0.7728, 0.0094, 0.7798], ["O", 0.8558, 0.6634, 0.9616], ["O", 0.4692, 0.8109, 0.7707], ["La", 0.4357, 0.4448, 0.8758], ["O", 0.5713, 0.6124, 0.6626], ["O", 0.1051, 0.7706, 0.758], ["O", 0.4681, 0.6542, 0.8478], ["Ca", 0.3745, 0.3921, 0.627], ["La", 0.045, 0.2495, 0.7483], ["Ca", 0.7424, 0.1111, 0.8711], ["O", 0.3378, 0.988, 0.6539], ["Ca", 0.6863, 0.7785, 0.8689], ["O", 0.1805, 0.3394, 0.6033], ["La", 0.338, 0.5447, 0.6854], ["Ca", 0.4871, 0.8637, 0.7149], ["La", 0.1559, 0.0068, 0.6405], ["La", 0.0347, 0.3868, 0.6294], ["Ca", 0.562, 0.3477, 0.9403]]}, "structure_after_r2scan": {"lattice_angstrom": [[9.567, 5.524, 0.0], [-9.567, 5.524, 0.0], [0.0, 0.0, 49.523]], "sites_fractional": [["Ga", 0.996, 0.4987, 0.5681], ["Ga", 0.1683, 0.8353, 0.5712], ["Ga", 0.9942, 0.0009, 0.5614], ["Ga", 0.1726, 0.336, 0.567], ["Ga", 0.3353, 0.6651, 0.5605], ["Ga", 0.3373, 0.1648, 0.57], ["Ga", 0.515, 0.4998, 0.565], ["Ga", 0.6693, 0.8321, 0.5665], ["Ga", 0.5038, 0.0006, 0.5711], ["Ga", 0.6638, 0.3491, 0.5661], ["Ga", 0.8204, 0.6598, 0.563], ["Ga", 0.8427, 0.1749, 0.5676], ["N", 0.167, 0.6678, 0.5549], ["N", 0.3356, 0.9979, 0.5555], ["N", 0.1679, 0.1635, 0.5547], ["N", 0.3451, 0.5031, 0.553], ["N", 0.5028, 0.8357, 0.5542], ["N", 0.4927, 0.326, 0.5517], ["N", 0.6656, 0.6702, 0.5503], ["N", 0.8299, 0.0022, 0.5522], ["N", 0.67, 0.1763, 0.5569], ["N", 0.8338, 0.5027, 0.5522], ["N", 0.996, 0.8306, 0.5555], ["N", 0.0079, 0.3396, 0.553], ["Ga", 0.1649, 0.6669, 0.5147], ["Ga", 0.3344, 0.0004, 0.5161], ["Ga", 0.1692, 0.1678, 0.5146], ["Ga", 0.3351, 0.4992, 0.5136], ["Ga", 0.5019, 0.8358, 0.5143], ["Ga", 0.4986, 0.3315, 0.5135], ["Ga", 0.6659, 0.6672, 0.5125], ["Ga", 0.8319, 0.0005, 0.5134], ["Ga", 0.6667, 0.1678, 0.516], ["Ga", 0.8333, 0.4991, 0.5134], ["Ga", 0.0005, 0.8322, 0.5144], ["Ga", 0.001, 0.3341, 0.5146], ["N", 0.0, 0.5, 0.5012], ["N", 0.1667, 0.8333, 0.5012], ["N", 0.0, 0.0, 0.5012], ["N", 0.1667, 0.3333, 0.5012], ["N", 0.3333, 0.6667, 0.5012], ["N", 0.3333, 0.1667, 0.5012], ["N", 0.5, 0.5, 0.5012], ["N", 0.6667, 0.8333, 0.5012], ["N", 0.5, 0.0, 0.5012], ["N", 0.6667, 0.3333, 0.5012], ["N", 0.8333, 0.6667, 0.5012], ["N", 0.8333, 0.1667, 0.5012], ["Ga", 0.0, 0.5, 0.4617], ["Ga", 0.1667, 0.8333, 0.4617], ["Ga", 0.0, 0.0, 0.4617], ["Ga", 0.1667, 0.3333, 0.4617], ["Ga", 0.3333, 0.6667, 0.4617], ["Ga", 0.3333, 0.1667, 0.4617], ["Ga", 0.5, 0.5, 0.4617], ["Ga", 0.6667, 0.8333, 0.4617], ["Ga", 0.5, 0.0, 0.4617], ["Ga", 0.6667, 0.3333, 0.4617], ["Ga", 0.8333, 0.6667, 0.4617], ["Ga", 0.8333, 0.1667, 0.4617], ["N", 0.1667, 0.6667, 0.4487], ["N", 0.3333, 1.0, 0.4487], ["N", 0.1667, 0.1667, 0.4487], ["N", 0.3333, 0.5, 0.4487], ["N", 0.5, 0.8333, 0.4487], ["N", 0.5, 0.3333, 0.4487], ["N", 0.6667, 0.6667, 0.4487], ["N", 0.8333, 1.0, 0.4487], ["N", 0.6667, 0.1667, 0.4487], ["N", 0.8333, 0.5, 0.4487], ["N", 0.0, 0.8333, 0.4487], ["N", 1.0, 0.3333, 0.4487], ["Ga", 0.1667, 0.6667, 0.4092], ["Ga", 0.3333, 1.0, 0.4092], ["Ga", 0.1667, 0.1667, 0.4092], ["Ga", 0.3333, 0.5, 0.4092], ["Ga", 0.5, 0.8333, 0.4092], ["Ga", 0.5, 0.3333, 0.4092], ["Ga", 0.6667, 0.6667, 0.4092], ["Ga", 0.8333, 1.0, 0.4092], ["Ga", 0.6667, 0.1667, 0.4092], ["Ga", 0.8333, 0.5, 0.4092], ["Ga", 0.0, 0.8333, 0.4092], ["Ga", 1.0, 0.3333, 0.4092], ["N", 0.0, 0.5, 0.3963], ["N", 0.1667, 0.8333, 0.3963], ["N", 0.0, 0.0, 0.3963], ["N", 0.1667, 0.3333, 0.3963], ["N", 0.3333, 0.6667, 0.3963], ["N", 0.3333, 0.1667, 0.3963], ["N", 0.5, 0.5, 0.3963], ["N", 0.6667, 0.8333, 0.3963], ["N", 0.5, 0.0, 0.3963], ["N", 0.6667, 0.3333, 0.3963], ["N", 0.8333, 0.6667, 0.3963], ["N", 0.8333, 0.1667, 0.3963], ["Ga", 0.0, 0.5, 0.3568], ["Ga", 0.1667, 0.8333, 0.3568], ["Ga", 0.0, 0.0, 0.3568], ["Ga", 0.1667, 0.3333, 0.3568], ["Ga", 0.3333, 0.6667, 0.3568], ["Ga", 0.3333, 0.1667, 0.3568], ["Ga", 0.5, 0.5, 0.3568], ["Ga", 0.6667, 0.8333, 0.3568], ["Ga", 0.5, 0.0, 0.3568], ["Ga", 0.6667, 0.3333, 0.3568], ["Ga", 0.8333, 0.6667, 0.3568], ["Ga", 0.8333, 0.1667, 0.3568], ["N", 0.1667, 0.6667, 0.3439], ["N", 0.3333, 1.0, 0.3439], ["N", 0.1667, 0.1667, 0.3439], ["N", 0.3333, 0.5, 0.3439], ["N", 0.5, 0.8333, 0.3439], ["N", 0.5, 0.3333, 0.3439], ["N", 0.6667, 0.6667, 0.3439], ["N", 0.8333, 1.0, 0.3439], ["N", 0.6667, 0.1667, 0.3439], ["N", 0.8333, 0.5, 0.3439], ["N", 0.0, 0.8333, 0.3439], ["N", 1.0, 0.3333, 0.3439], ["H", 0.3333, 1.0, 0.3233], ["H", 0.1667, 0.1667, 0.3233], ["H", 0.3333, 0.5, 0.3233], ["H", 0.5, 0.8333, 0.3233], ["H", 0.6667, 0.6667, 0.3233], ["H", 0.6667, 0.1667, 0.3233], ["H", 0.8333, 0.5, 0.3233], ["H", 0.0, 0.8333, 0.3233], ["H", 1.0, 0.3333, 0.3233], ["Ga", 0.9986, 0.4963, 0.9993], ["Ga", 0.1621, 0.8313, 0.0068], ["Ga", 0.0073, 0.0002, 0.9958], ["Ga", 0.1604, 0.3302, 0.9979], ["Ga", 0.3333, 0.6731, 0.9986], ["Ga", 0.3403, 0.1725, 0.9971], ["Ga", 0.5017, 0.506, 0.9999], ["Ga", 0.6691, 0.8347, 0.9989], ["Ga", 0.4995, 0.0014, 0.008], ["Ga", 0.6649, 0.3348, 0.0072], ["Ga", 0.8328, 0.6643, 0.9974], ["Ga", 0.8261, 0.1603, 0.9992], ["N", 0.1643, 0.6653, 0.0135], ["N", 0.3309, 0.0005, 0.0133], ["N", 0.1719, 0.1677, 0.0113], ["N", 0.3298, 0.5031, 0.0119], ["N", 0.5017, 0.8354, 0.0138], ["N", 0.4992, 0.3363, 0.0138], ["N", 0.6704, 0.6697, 0.013], ["N", 0.839, 0.0005, 0.0117], ["N", 0.6643, 0.168, 0.0154], ["N", 0.8341, 0.4999, 0.0133], ["N", 0.9965, 0.8315, 0.0133], ["N", 0.9931, 0.3279, 0.0128], ["Ga", 0.1666, 0.6646, 0.0529], ["Ga", 0.3323, 0.0017, 0.0536], ["Ga", 0.1664, 0.1668, 0.0508], ["Ga", 0.3321, 0.4995, 0.0513], ["Ga", 0.5005, 0.8307, 0.0531], ["Ga", 0.4978, 0.334, 0.053], ["Ga", 0.6675, 0.6671, 0.0517], ["Ga", 0.8349, 0.9998, 0.0511], ["Ga", 0.669, 0.1677, 0.0545], ["Ga", 0.8357, 0.5027, 0.0527], ["Ga", 0.9968, 0.8336, 0.0525], ["Ga", 0.9997, 0.3322, 0.0517], ["N", 0.0, 0.5, 0.0654], ["N", 0.1667, 0.8333, 0.0654], ["N", 0.0, 0.0, 0.0654], ["N", 0.1667, 0.3333, 0.0654], ["N", 0.3333, 0.6667, 0.0654], ["N", 0.3333, 0.1667, 0.0654], ["N", 0.5, 0.5, 0.0654], ["N", 0.6667, 0.8333, 0.0654], ["N", 0.5, 0.0, 0.0654], ["N", 0.6667, 0.3333, 0.0654], ["N", 0.8333, 0.6667, 0.0654], ["N", 0.8333, 0.1667, 0.0654], ["Ga", 0.0, 0.5, 0.1049], ["Ga", 0.1667, 0.8333, 0.1049], ["Ga", 0.0, 0.0, 0.1049], ["Ga", 0.1667, 0.3333, 0.1049], ["Ga", 0.3333, 0.6667, 0.1049], ["Ga", 0.3333, 0.1667, 0.1049], ["Ga", 0.5, 0.5, 0.1049], ["Ga", 0.6667, 0.8333, 0.1049], ["Ga", 0.5, 0.0, 0.1049], ["Ga", 0.6667, 0.3333, 0.1049], ["Ga", 0.8333, 0.6667, 0.1049], ["Ga", 0.8333, 0.1667, 0.1049], ["N", 0.1667, 0.6667, 0.1178], ["N", 0.3333, 1.0, 0.1178], ["N", 0.1667, 0.1667, 0.1178], ["N", 0.3333, 0.5, 0.1178], ["N", 0.5, 0.8333, 0.1178], ["N", 0.5, 0.3333, 0.1178], ["N", 0.6667, 0.6667, 0.1178], ["N", 0.8333, 1.0, 0.1178], ["N", 0.6667, 0.1667, 0.1178], ["N", 0.8333, 0.5, 0.1178], ["N", 0.0, 0.8333, 0.1178], ["N", 1.0, 0.3333, 0.1178], ["Ga", 0.1667, 0.6667, 0.1573], ["Ga", 0.3333, 1.0, 0.1573], ["Ga", 0.1667, 0.1667, 0.1573], ["Ga", 0.3333, 0.5, 0.1573], ["Ga", 0.5, 0.8333, 0.1573], ["Ga", 0.5, 0.3333, 0.1573], ["Ga", 0.6667, 0.6667, 0.1573], ["Ga", 0.8333, 1.0, 0.1573], ["Ga", 0.6667, 0.1667, 0.1573], ["Ga", 0.8333, 0.5, 0.1573], ["Ga", 0.0, 0.8333, 0.1573], ["Ga", 1.0, 0.3333, 0.1573], ["N", 0.0, 0.5, 0.1703], ["N", 0.1667, 0.8333, 0.1703], ["N", 0.0, 0.0, 0.1703], ["N", 0.1667, 0.3333, 0.1703], ["N", 0.3333, 0.6667, 0.1703], ["N", 0.3333, 0.1667, 0.1703], ["N", 0.5, 0.5, 0.1703], ["N", 0.6667, 0.8333, 0.1703], ["N", 0.5, 0.0, 0.1703], ["N", 0.6667, 0.3333, 0.1703], ["N", 0.8333, 0.6667, 0.1703], ["N", 0.8333, 0.1667, 0.1703], ["Ga", 0.0, 0.5, 0.2098], ["Ga", 0.1667, 0.8333, 0.2098], ["Ga", 0.0, 0.0, 0.2098], ["Ga", 0.1667, 0.3333, 0.2098], ["Ga", 0.3333, 0.6667, 0.2098], ["Ga", 0.3333, 0.1667, 0.2098], ["Ga", 0.5, 0.5, 0.2098], ["Ga", 0.6667, 0.8333, 0.2098], ["Ga", 0.5, 0.0, 0.2098], ["Ga", 0.6667, 0.3333, 0.2098], ["Ga", 0.8333, 0.6667, 0.2098], ["Ga", 0.8333, 0.1667, 0.2098], ["N", 0.1667, 0.6667, 0.2227], ["N", 0.3333, 1.0, 0.2227], ["N", 0.1667, 0.1667, 0.2227], ["N", 0.3333, 0.5, 0.2227], ["N", 0.5, 0.8333, 0.2227], ["N", 0.5, 0.3333, 0.2227], ["N", 0.6667, 0.6667, 0.2227], ["N", 0.8333, 1.0, 0.2227], ["N", 0.6667, 0.1667, 0.2227], ["N", 0.8333, 0.5, 0.2227], ["N", 0.0, 0.8333, 0.2227], ["N", 1.0, 0.3333, 0.2227], ["H", 0.3333, 1.0, 0.2433], ["H", 0.1667, 0.1667, 0.2433], ["H", 0.3333, 0.5, 0.2433], ["H", 0.5, 0.8333, 0.2433], ["H", 0.6667, 0.6667, 0.2433], ["H", 0.6667, 0.1667, 0.2433], ["H", 0.8333, 0.5, 0.2433], ["H", 0.0, 0.8333, 0.2433], ["H", 1.0, 0.3333, 0.2433], ["O", 0.0524, 0.0722, 0.7681], ["Ca", 0.7445, 0.6676, 0.6272], ["O", 0.5241, 0.6726, 0.7149], ["La", 0.2214, 0.0758, 0.9281], ["O", 0.7075, 0.8094, 0.6005], ["O", 0.9696, 0.6077, 0.8964], ["O", 0.3753, 0.3378, 0.7974], ["Ca", 0.6294, 0.7749, 0.7558], ["O", 0.8953, 0.1636, 0.6013], ["La", 0.5304, 0.9464, 0.9419], ["O", 0.3752, 0.1916, 0.6057], ["O", 0.3469, 0.9766, 0.8015], ["O", 0.0847, 0.9694, 0.8259], ["O", 0.7667, 0.6558, 0.8533], ["Ca", 0.3157, 0.8029, 0.6334], ["O", 0.2023, 0.0509, 0.8811], ["O", 0.5009, 0.9985, 0.8552], ["O", 0.8418, 0.3674, 0.8521], ["La", 0.9023, 0.0186, 0.8055], ["La", 0.7438, 0.1704, 0.6943], ["O", 0.5994, 0.5828, 0.907], ["O", 0.5106, 0.3404, 0.855], ["O", 0.5075, 0.5047, 0.964], ["Ca", 0.5191, 0.1503, 0.6334], ["O", 0.9142, 0.897, 0.8984], ["O", 0.1832, 0.3624, 0.8578], ["Ca", 0.846, 0.6, 0.7546], ["O", 0.165, 0.8427, 0.6072], ["La", 0.0358, 0.1327, 0.874], ["La", 0.8844, 0.3054, 0.935], ["O", 0.7491, 0.1359, 0.9657], ["O", 0.2053, 0.3455, 0.713], ["La", 0.7716, 0.7704, 0.9339], ["O", 0.0349, 0.9747, 0.9608], ["O", 0.8719, 0.5902, 0.7997], ["O", 0.2045, 0.7847, 0.8519], ["La", 0.5435, 0.0553, 0.7695], ["La", 0.7249, 0.778, 0.689], ["Ca", 0.4007, 0.1251, 0.6977], ["O", 0.8274, 0.762, 0.7284], ["O", 0.5238, 0.9789, 0.607], ["La", 0.1186, 0.6898, 0.9331], ["O", 0.2481, 0.2559, 0.6549], ["Ca", 0.0697, 0.1725, 0.6847], ["O", 0.3083, 0.9096, 0.9238], ["O", 0.2564, 0.6657, 0.7051], ["O", 0.6883, 0.2972, 0.9163], ["O", 0.6107, 0.2392, 0.6725], ["Ca", 0.0643, 0.476, 0.8727], ["La", 0.2367, 0.4368, 0.8104], ["O", 0.546, 0.0699, 0.7226], ["La", 0.7571, 0.9922, 0.6329], ["Ca", 0.3774, 0.8045, 0.8819], ["O", 0.3477, 0.1754, 0.7421], ["Ca", 0.0995, 0.7753, 0.8033], ["O", 0.942, 0.4241, 0.754], ["La", 0.3245, 0.5035, 0.9393], ["O", 0.1407, 0.328, 0.9618], ["O", 0.8812, 0.8817, 0.6483], ["La", 0.8835, 0.3873, 0.8024], ["O", 0.2439, 0.4538, 0.7641], ["O", 0.9407, 0.252, 0.8956], ["Ca", 0.3836, 0.8039, 0.8217], ["O", 0.3327, 0.3169, 0.9157], ["La", 0.4066, 0.4049, 0.7472], ["O", 0.0042, 0.503, 0.9631], ["La", 0.3636, 0.086, 0.8451], ["O", 0.1817, 0.6143, 0.8032], ["O", 0.6324, 0.4959, 0.5934], ["O", 0.6473, 0.835, 0.963], ["La", 0.0157, 0.8095, 0.865], ["O", 0.9087, 0.2045, 0.6589], ["Ca", 0.2585, 0.1118, 0.7845], ["O", 0.4012, 0.1717, 0.9631], ["O", 0.8266, 0.0163, 0.8513], ["O", 0.9508, 0.4789, 0.6029], ["O", 0.6454, 0.2836, 0.795], ["O", 0.1444, 0.012, 0.6896], ["La", 0.0564, 0.9406, 0.7318], ["O", 0.2546, 0.5806, 0.6436], ["La", 0.7374, 0.4601, 0.8785], ["La", 0.1961, 0.6384, 0.7506], ["O", 0.8991, 0.0866, 0.7161], ["O", 0.6376, 0.9359, 0.6756], ["O", 0.3322, 0.7127, 0.9631], ["O", 0.2276, 0.5913, 0.9076], ["O", 0.598, 0.9011, 0.905], ["La", 0.6246, 0.4729, 0.8103], ["O", 0.6191, 0.5723, 0.7694], ["O", 0.0079, 0.26, 0.8016], ["O", 0.7109, 0.9835, 0.7812], ["O", 0.8465, 0.6546, 0.9616], ["O", 0.4352, 0.8137, 0.7577], ["La", 0.4122, 0.4608, 0.8742], ["O", 0.5751, 0.5935, 0.6565], ["O", 0.0806, 0.775, 0.7574], ["O", 0.4518, 0.6741, 0.8525], ["Ca", 0.4024, 0.3981, 0.6273], ["La", 0.0225, 0.2576, 0.7483], ["Ca", 0.7227, 0.1318, 0.8697], ["O", 0.342, 0.9879, 0.6562], ["Ca", 0.6856, 0.7982, 0.8699], ["O", 0.2233, 0.3742, 0.6012], ["La", 0.3342, 0.5329, 0.6837], ["Ca", 0.4629, 0.8476, 0.7101], ["La", 0.16, 0.0133, 0.6431], ["La", 0.0537, 0.381, 0.6288], ["Ca", 0.5463, 0.3718, 0.9361]]}, "definitions": "The barrier for holes is the channel's valence edge less the insulator's, and that for electrons is the insulator's conduction edge less the channel's. By our own rule, the glass's valence edge passes over one filled level for every 20 anions, which in oxides usually puts it 0.2 to 0.7 eV under the highest, and with nitrogen can put it further. Its conduction edge passes over up to as many empty levels that are spread over fewer than ten atoms.", "run_times": ["r²SCAN and HSE06 on the channel's crystal (4 atoms): 11 s on 16 vCPUs (Intel Xeon).", "melt, quench and vibrations of the glass with PET-MAD, 6 runs (99 atoms): 762 to 4,415 s each on 4 vCPUs (AMD EPYC, Intel Xeon).", "r²SCAN relaxation of the glass in the DFT code, 6 runs (99 atoms): 246 to 858 s each on 16 vCPUs (AMD EPYC, Intel Xeon).", "levels of the glass in the DFT code, once with HSE06 and twice with dielectric-dependent PBE0, 6 runs (99 atoms): 327 to 1,084 s each on 16 vCPUs (AMD EPYC, Intel Xeon).", "melt and quench of the insulator on the channel with PET-MAD, 10 runs (276 atoms): 715 to 1,442 s each on 16 vCPUs (AMD EPYC, Intel Xeon).", "r²SCAN relaxation of the stack in the DFT code, 10 runs (366 atoms): 566 to 914 s each on 16 vCPUs (AMD EPYC, Intel Xeon)."]}